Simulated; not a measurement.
{"formula": "Sc4SeS5", "space_group": "C2/m", "property": "point defect", "of": {"defect": "interstitial Se"}, "method": {"name": "DD-RSH-CAM supercell at one k-point, with the atoms held where r²SCAN left them after a search in PBEsol, and corrected for its size", "program": "VASP 6.6.1, with our DFT code for the band gap and the permittivities, and pydefect 0.10.1 for the correction"}, "notes": ["Those differ slightly, which adds to the error of any difference between the runs, and can by itself fail a check.", "Only its likeliest places were calculated, so a lower one may have been missed. Only the nearest neighbours are listed, so longer bonds may be left out."], "caution": "Some of these results are doubtful; see the notes after them.", "structure": {"cell": {"a": 16.132, "b": 3.732, "c": 7.65, "beta": 105.49}, "sites": [["Sc", "4i", 0.1809, 0, 0.1175], ["Sc", "4i", 0.495, 0, 0.7297], ["Se", "2a", 0, 0, 0], ["S", "2c", 0, 0, 0.5], ["S", "4i", 0.3386, 0, 0.1343], ["S", "4i", 0.3379, 0, 0.674]], "relaxed_in": "r²SCAN", "starting_structure": "a calculated one from the Alexandria database"}, "values": {"host_band_gap_eV": 1.28, "stable_charges": [0], "further_charges_may_be_stable": true, "transition_levels": []}, "ground_state": {"method": "r²SCAN", "program": "our DFT code", "energy_above_hull_meV_per_atom": 95, "magnetic_order": "none"}, "notes_on_the_results": {"notes": ["Charges from 0 to −2 were calculated, in a supercell of 50 atoms whose images lie 9.8 Å apart. There, at one mean-value k-point, away from Γ, VASP relaxed eleven defect structures with PBEsol, and then, with r²SCAN, the best at each charge that the defect held. A relaxation stops, often at its first step in the second functional, once it is predicted to gain under 4 meV more in the first or 8 meV in the second, and that gain is counted. One that runs out of steps may have up to 50 meV left. The size correction (after Kumagai and Oba) uses a static permittivity of 14 to 21 by axis, from our DFT code's perturbation theory with r²SCAN. That functional gives this crystal a direct gap of only 0.44 eV, so the permittivity is a rough one, from a coarse k-mesh that avoids the points of high symmetry.", "VASP then ran DD-RSH-CAM on one of the defect's structures and on the perfect cell, with the atoms held. Those are the states that were stable in r²SCAN or might become so, and the hybrid hasn't tested any other charge. The valence-band top is the perfect cell's highest level, moved by r²SCAN's step from its k-point to the true top, and the gap of 1.3 eV is DD-RSH-CAM's by our DFT code. DD-RSH-CAM's share of exact exchange falls from 100% at short range to 14% at long range, which is the inverse of the crystal's electronic permittivity, and is half way between at 0.4 Å.", "The defect is neutral at every Fermi level, with no level found in the gap. No positive state was found to be stable in the gap. No negative state was found to be stable in the gap.", "Counting from the valence-band top, the study from r²SCAN's energies, in HSE06's gap of 1.0 eV, has no level in the gap.", "At a charge of 0, it has 2 S at 2.29 to 2.72 Å and 3 Sc at 2.55 to 2.79 Å, and one S atom has moved 1.0 Å away from it.", "No run was made at a positive charge, since the search stops where PBEsol shows no level of the defect's own for more holes, so such a state isn't ruled out.", "The remaining notes are on the crystal's structure and ground state.", "In r²SCAN, a gap as narrow as this crystal's is often half the real one, or less."], "on_the_method": {"known_error": "This sort of defect wasn't checked systematically, but donors' levels deeper than 0.1 eV were 0.4 eV from measured ones on average, and anion vacancies' 0.2 eV."}}, "run_times": {"this_property": ["Our DFT code, r²SCAN DFPT permittivity and Born charges with their ground state (10 atoms, 200 k-points, further k-points of its own for the field's response): 59 s on 16 vCPUs (AMD EPYC).", "Our DFT code, RPA@r²SCAN dielectric matrix at one q-point with its ground state (10 atoms, 3 k-points, 926 empty bands, 150 eV screening cutoff): 13 s on 16 vCPUs (AMD EPYC).", "Our DFT code, DD-RSH-CAM single point (10 atoms, 80 k-points): 1.8 min on 16 vCPUs (AMD EPYC).", "Our DFT code, DD-RSH-CAM's screened stand-in single point with band energies (10 atoms, 80 k-points, bands at 2 k-points): 2.9 min on 16 vCPUs (AMD EPYC).", "Our DFT code, r²SCAN single point (10 atoms, 36 k-points): 7 s on 4 vCPUs (AMD EPYC).", "Our DFT code, HSE06 single point with band energies (10 atoms, 80 k-points, bands at 2 k-points): 2.3 min on 16 vCPUs (AMD EPYC).", "Our DFT code, r²SCAN single point with band energies (10 atoms, 96 k-points, bands at 4 k-points): 12 s on 4 vCPUs (AMD EPYC).", "Our DFT code, r²SCAN DFPT permittivity and Born charges with their ground state (10 atoms, 36 k-points): 82 s on 16 vCPUs (AMD EPYC).", "Our DFT code, r²SCAN DFPT Γ-point phonons with their ground state (10 atoms, 36 k-points): 5.0 min on 16 vCPUs (AMD EPYC).", "pydefect, finite-size charge corrections, 3 runs: 2 to 3 s each on 4 vCPUs (AMD EPYC), summing to 8 s.", "Its runs, timed or not, include those on the perfect crystal, and the semilocal search for the defect's structures."]}}